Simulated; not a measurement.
{"step": "Al(CH3)* → Al* + CH3*", "covered_by": "Al(CH3)*, 5 in the cell, or 5.3 a nm²", "face": "NiAl(110)", "about": "Part of a network of reactions for the thermal atomic layer deposition of NiAl on itself. The slab was cut from the crystal at rev-vdW-DF2's lattice (a = 2.881 Å), and is 6.2 Å thick, with its lowest 50% of atoms held and Al and Ni outermost. In rev-vdW-DF2 it had the lowest surface energy of 8 endings of 5 low-index faces that aren't polar, each in its smallest cell, at chemical potentials midway between those of the film's equilibria with its two neighbouring solids. In rev-vdW-DF2's tests of this slab with Cl, CO and an adatom, a finer k-mesh than the energies' moved an energy of adsorption by up to 0.02 eV (1.2%), a wider cell (where the site was the same) by 0.01 eV (1.1%), and more held layers by 0.04 eV (2.9%), where the percentages are of those energies' mean size.", "method": "Plane-wave PAW DFT in our DFT code. rev-vdW-DF2 made the structures and vibrations, from starts that learned potentials proposed, and r²SCAN+rVV10, optB88-vdW and RPBE are single points on those structures. optB88-vdW is close kin to rev-vdW-DF2, so their agreement shows little. RPBE has no dispersion, so it binds large fragments too weakly, to the slab and to each other. A star marks what is adsorbed. Energies are electronic, with no zero-point energy unless they say so. PET-MAD ran with D3 dispersion. The slab is Al32Ni32, with its lowest 32 atoms held, in a cell of 0.94 nm² by 25 Å, with a dipole correction. Its k-mesh is 2×2 shifted for structures and 3×3 for energies, which are extrapolated from a Gaussian smearing of 0.2 eV. Each energy had a search for lower electronic states. rev-vdW-DF2's also tested for a magnet, and the other methods have spin only where it found one. In a bond or a structure the slab's atoms are marked (s) and the layer's (l), and z is from the slab's highest atom under the layer alone. Atoms count as bonded within 1.22 times the sum of their covalent radii plus 0.1 Å, and hollows of different stacking aren't told apart. Wavenumbers are with the slab held still, so by the reduced mass the stretch of a bond to one of its atoms is too low, by up to about half where that atom is much the lighter. The layer is held still too, so the stretch of a heavy atom's bond to one of its light atoms can be several times too low. The layer's copies are spectators, and whatever the equation names is added to them. Every structure has that same count, which stay whole on the slab but are arranged anew, and its energy is taken against the layer alone, as its own search arranged it, which needn't be the lowest way. What is added can squeeze the spectators into the rest of a small cell, which can cost more than on a wide face at this coverage. Only a metal atom that is added, bare or in a complex, may bond to spectators, and not if one of its ligands is their like. Any other bond to one counts as another species, and so as another step. Whether such a layer would form, or last at a process's temperature, isn't tested here. Each reactant and product is at its lowest found, in a cell of its own with the whole layer.", "the_layer_alone_in_rev-vdW-DF2": {"copies_by_their_bonds": {"Al to 2 Al and 2 Ni": 5}, "contacts_of_bonding_length_between_copies": {"Al–Al": 2}}, "search": "The learned potential PET-MAD began 18 scans and 40 guesses with the bonds half made, tried tops in 80 further arrangements of the spectators, and refined the lowest. DFT tried 3 of its lowest paths, and a lower one may exist. Moves between sites, of the spectators too, are taken to be faster than the step.", "known_errors": ["Against 15 barriers of small molecules on Ru, Rh, Ir and NiAl, derived from measurements (three are those of functionals that match molecular beams, one of them RPBE), the mean absolute error was 0.41 eV (46% of the mean size) in rev-vdW-DF2, 0.50 (55%) in r²SCAN+rVV10, 0.35 (39%) in optB88-vdW and 0.16 (18%) in RPBE. On average rev-vdW-DF2 put the 7 from the gas 0.56 eV (77%) too low, the 5 splittings on the surface 0.29 eV (31%) too low and the 3 recombinations 0.28 eV (22%) too high. In rev-vdW-DF2, 29 differences between them of over 0.2 eV (0.87 on average) were 58% off, and 86% had the right sign. So rev-vdW-DF2 missed our pass mark (0.2 eV and 25%, with differences under 50% off and 85% right in sign). RPBE met it. Trends between faces are barely tested. No measured case had a halogen, a precursor or a large ligand, or was on Mo or a silicide.", "In all 26 whole reactions that were checked against tabulated enthalpies (of metal halides, carbonyls and RuO₄), all four methods put the way from the gaseous precursor to the film too far uphill, by a mean 1.6 to 1.9 eV a molecule (47% to 57% of the mean size). Their spread doesn't show this error, and how it's shared among the steps is unknown.", "That check is of clean faces. Among spectators only two values were checked, water's binding among O on Ru and CO's barrier to burning among O on Rh (with 0.44 of a layer, against the measured 0.5), and the mean absolute error was 0.18 eV (20% of the mean size) in rev-vdW-DF2, 0.33 (37%) in r²SCAN+rVV10, 0.18 (21%) in optB88-vdW and 0.27 (30%) in RPBE. These are too few for a pass.", "A lower arrangement may exist. A fragment that is no step's reactant has seldom had such a start.", "Of 161 random states and tops on covered faces, a search twice as long from another seed found one lower by over 0.1 eV for 29 (18%), by 1.12 eV at most, and only a higher one for 25. It found one for 1 of the 2 that had none.", "In 14 random cases with no spin in the narrower cells, VASP's r²SCAN+rVV10 gave the saddles' heights over their two ends within 0.008 eV of this program's on average (1.0% of their mean size), and 0.04 eV at worst."], "outcome": "The top is a saddle that was converged on DFT's forces, with a negative curvature along its mode. DFT relaxations from its two sides gave the structures before and after it. Those could stop at 0.05 eV/Å, so either may be a shelf and no true minimum.", "top_above_the_reactants_eV": {"covered": {"rev-vdW-DF2": 1.76, "r²SCAN+rVV10": 2.13, "optB88-vdW": 1.71, "RPBE": 2.11, "range": "0.42 eV, 22% of their mean size (0.42 eV without RPBE)"}, "clean": {"rev-vdW-DF2": 1.47, "r²SCAN+rVV10": 1.69, "optB88-vdW": 1.47, "RPBE": 1.81}}, "top_above_the_products_eV": {"covered": {"rev-vdW-DF2": 0.43, "r²SCAN+rVV10": 0.53, "optB88-vdW": 0.42, "RPBE": 0.58, "range": "0.16 eV, 33% of their mean size (0.11 eV without RPBE)"}, "clean": {"rev-vdW-DF2": 0.21, "r²SCAN+rVV10": 0.36, "optB88-vdW": 0.13, "RPBE": 0.18}}, "reaction_energy_eV": {"covered": {"rev-vdW-DF2": 1.33, "r²SCAN+rVV10": 1.6, "optB88-vdW": 1.29, "RPBE": 1.53, "range": "0.31 eV, 22% of their mean size (0.31 eV without RPBE)", "signs": "agree"}, "clean": {"rev-vdW-DF2": 1.26, "r²SCAN+rVV10": 1.33, "optB88-vdW": 1.33, "RPBE": 1.63}}, "rise_of_the_top_from_the_clean_face_eV": {"rev-vdW-DF2": 0.23, "r²SCAN+rVV10": 0.43, "optB88-vdW": 0.17, "RPBE": 0.53, "range": "0.36 eV, 106% of their mean size (0.26 eV without RPBE)", "signs": "agree"}, "rates": {"about": "By transition-state theory, at kT/h over the highest in free energy of the top and the two sides, with no tunnelling, diffusion or count of equivalent paths. Where two fragments meet, a constant is per site, and is to be multiplied by both coverages. The adsorbate's atoms vibrate harmonically on a rigid slab, with imaginary modes and those under 50 cm⁻¹ raised to that, which understates the entropy of what is loosely bound. They leave out the layer's own vibrations and the entropy of its arrangements.", "°C": [200, 300, 400], "forward": {"rev-vdW-DF2_zero_point_change_to_the_top_eV": -0.03, "rev-vdW-DF2_prefactor_over_the_top_at_300_°C_per_s": "2.0e+12", "log10_rate_constant_per_s": {"rev-vdW-DF2": [-6.2, -2.9, -0.7], "r²SCAN+rVV10": [-10.1, -6.2, -3.4], "optB88-vdW": [-5.7, -2.5, -0.3], "RPBE": [-9.9, -6.0, -3.3], "range": [4.4, 3.7, 3.1], "range_without_RPBE": [4.4, 3.7, 3.1]}}, "backward": {"rev-vdW-DF2_zero_point_change_to_the_top_eV": -0.01, "rev-vdW-DF2_prefactor_over_the_top_at_300_°C_per_s": "3.0e+12", "log10_rate_constant_per_s": {"rev-vdW-DF2": [8.1, 8.9, 9.4], "r²SCAN+rVV10": [6.9, 7.9, 8.6], "optB88-vdW": [8.1, 8.9, 9.4], "RPBE": [6.4, 7.5, 8.2], "range": [1.7, 1.4, 1.2], "range_without_RPBE": [1.2, 1.0, 0.8]}}}, "in_rev-vdW-DF2": {"apart": {"Al(CH3)*": "Al to 2 Al and 2 Ni; Al to a spectator's Al", "Al*": "Al to 2 Al and 2 Ni; Al to a spectator's Al (×2)", "CH3*": "C to 1 Al"}, "along_the_path": {"before": {"eV_against_the_top_on_the_structures_mesh": -1.72, "parting_Al1–C2_Å": 1.97, "bonded": "Al to 2 Al and 2 Ni; Al to a spectator's Al"}, "top": {"eV_against_the_top_on_the_structures_mesh": 0.0, "parting_Al1–C2_Å": 2.87, "bonded": "Al to 2 Al and 1 Ni; C to 1 Al"}, "after": {"eV_against_the_top_on_the_structures_mesh": -0.04, "parting_Al1–C2_Å": 3.41, "bonded": "Al to 2 Al and 1 Ni; C to 1 Al; Al to a spectator's Al (×2)"}}, "at_the_top": {"bonds_to_the_slab_Å": {"Al1–Ni(s)": [2.33], "Al1–Al(s)": [2.74, 3.13], "C2–Al(s)": [2.06]}, "own_bonds_Å": {"C2–H3": 1.1, "C2–H4": 1.1, "C2–H5": 1.11}, "bader_charge_e": -0.14, "bader_charges_e": {"Al1": 0.62, "C2": -0.71, "H3": -0.02, "H4": 0.0, "H5": -0.04}, "work_function_eV": {"the_layer_alone": 4.17, "with_it": 4.27}, "wavenumbers_cm-1": "46i 113 133 190 235 246 410 527 585 1147 1380 1399 2894 2966 2991", "to_the_nearest_spectators_Å": ["C2–Al(l) 3.39", "Al1–Al(l) 3.54", "Al1–Al(l) 3.75"], "structure_Å": "Al1 0.00 0.00 1.90; C2 2.62 -0.94 2.61; H3 2.49 0.01 3.15; H4 3.58 -1.35 2.94; H5 1.85 -1.64 2.98; Al(s) -0.61 1.64 -0.21; Al(s) 2.72 -0.80 0.56; Ni(s) 0.22 -0.77 -0.30; Al(l) 2.92 -4.19 1.71; Al(l) -2.27 2.71 1.81; Al(l) 2.61 2.69 1.72"}}, "run_times": ["a search for a fragment's layers with the learned potential PET-MAD (119 atoms): 1,716 s on 16 vCPUs (AMD EPYC).", "anneals by molecular dynamics, and relaxations with a learned potential, and not DFT (89 atoms): 105 s on one shared H100.", "relaxations with a learned potential, and not DFT (89 atoms): 1 s on one shared H100.", "rev-vdW-DF2 relaxation of a slab in our DFT code, 5 runs (89 atoms): 100 to 155 s each on 16 vCPUs (AMD EPYC).", "rev-vdW-DF2 single point on a slab in our DFT code, with a search for lower electronic states, 3 runs (89 to 94 atoms): 42 to 245 s each on 16 vCPUs (AMD EPYC, Intel Xeon).", "a search for a fragment's poses with the learned potential PET-MAD (69 atoms): 110 s on 16 vCPUs (AMD EPYC).", "a search for a step's saddles with the learned potential PET-MAD, 2 runs (69 to 94 atoms): 898 to 2,696 s each on 16 vCPUs (AMD EPYC, Intel Xeon).", "a search for a fragment's poses among spectators with the learned potential PET-MAD (94 atoms): 449 s on 16 vCPUs (Intel Xeon).", "rev-vdW-DF2 search for a saddle and its ends in our DFT code, with the learned potential PET-MAD choosing the steps (94 atoms): 627 s on 16 vCPUs (AMD EPYC).", "r²SCAN+rVV10 single point on a slab in our DFT code, with a search for lower electronic states, 2 runs (89 to 94 atoms): 118 to 153 s each on 16 vCPUs (AMD EPYC, Intel Xeon).", "optB88-vdW single point on a slab in our DFT code, with a search for lower electronic states, 2 runs (89 to 94 atoms): 34 to 50 s each on 16 vCPUs (AMD EPYC).", "RPBE single point on a slab in our DFT code, with a search for lower electronic states, 2 runs (89 to 94 atoms): 21 to 42 s each on 16 vCPUs (AMD EPYC, Intel Xeon).", "rev-vdW-DF2 force constants of an adsorbate by finite differences in our DFT code (94 atoms): 296 s on 16 vCPUs (AMD EPYC)."]}